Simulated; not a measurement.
{"formula": "Cs2Hg3S4", "space_group": "Ibam", "property": "relaxed structure and ground state", "method": {"name": "r²SCAN", "program": "dft", "spin_orbit_shift_from": {"band gap": "r²SCAN+SOC", "formation energy": "r²SCAN+SOC"}, "in_general": "The crystal is relaxed with density functional theory in a plane-wave PAW code, using r²SCAN, a meta-GGA functional, with spin. DFT starts from a learned potential's guess (PET-MAD or PET-OMat) where that lies near the starting structure, and from the starting structure too where the guess goes far. A few collinear magnetic orders are tried wherever a moment survives, and the relaxation keeps the starting symmetry unless such an order lowers it. All this is at 0 K, for perfectly ordered crystals, without zero-point energy, spin–orbit coupling, a Hubbard U or long-range dispersion forces."}, "values": {"volume_Å3_per_atom": 30.12, "density_g_per_cm3": 6.1, "formation_energy_eV_per_atom": -0.734, "cohesive_energy_eV_per_atom": 2.35, "band_gap_eV": 2.26, "least_direct_gap_eV": 2.27, "formation_energy_with_spin_orbit_eV_per_atom": -0.744, "band_gap_with_spin_orbit_eV": 2.25, "magnetic_order": "none"}, "structure": {"cell": {"a": 6.333, "b": 11.778, "c": 14.536}, "sites": [["Cs", "8j", 0.242, 0.3788, 0], ["Hg", "4a", 0, 0, 0.25], ["Hg", "8g", 0, 0.3453, 0.25], ["S", "16k", 0.2233, 0.1314, 0.1431]], "relaxed_in": "r²SCAN", "starting_structure": "a measured one from the Crystallography Open Database", "before_relaxation": {"space_group": "Ibam", "cell": {"a": 6.278, "b": 11.601, "c": 14.431}, "sites": [["Cs", "8j", 0.2418, 0.3788, 0], ["Hg", "4a", 0, 0, 0.25], ["Hg", "8g", 0, 0.3402, 0.25], ["S", "16k", 0.2205, 0.1316, 0.143]]}}, "measured": ["Measured at 293 K: a = 6.278 Å, b = 11.601 Å and c = 14.431 Å (Islam et al., Chemistry of Materials, 2014; COD 4002165). The relaxed volume is 3.2% larger. In the measured cell, the relaxed fractional coordinates put every atom within 0.06 Å of its measured place."], "notes_on_the_results": {"notes": ["Relaxed Cs₂Hg₃S₄: space group Ibam, 18 atoms in the primitive cell, 30.12 Å³ per atom, 6.10 g/cm³", "Neighbours: Cs has 8 S at 3.58 to 3.89 Å [CsS₈ cube]. Hg1 has 4 S at 2.61 Å [HgS₄ tetrahedron, angles 107 to 114°]. Hg2 has 2 S at 2.36 Å (167° apart) [2 more S at 3.28 Å]. S has 2 Hg at 2.36 and 2.61 Å (95° apart) and 4 Cs at 3.58 to 3.89 Å. The shortest Hg–Hg distance is 3.64 Å and Cs–Hg 3.96 Å.", "Formation energy: −0.734 eV per atom, from bcc Cs (space group Im-3m), solid Hg (space group R-3m) and orthorhombic S₈ (space group Fddd).", "Magnetism: no moments survive from a start with parallel spins.", "Band gap (r²SCAN): 2.26 eV, indirect, from a point near k = (0.22, 0, 0) to Γ. At their nearest, the two edges' k-points lie 0.21 Å⁻¹ apart. The least direct gap is 2.27 eV, at Γ. Here k is in the reciprocal axes of the conventional cell.", "Band gap in r²SCAN, with spin–orbit coupling: 2.25 eV, against 2.26 eV without it. With it the least direct gap is 2.26 eV.", "In r²SCAN the coupling lowers the formation energy by 0.010 eV per atom, to −0.744."]}, "run_times": {"this_calculation": ["r²SCAN single point, 3 runs (18 atoms): from 11 s (16 k-points) to 25 s (80 k-points) on 4 vCPUs (AMD EPYC), summing to 57 s.", "r²SCAN relaxation (18 atoms, 24 k-points, 4 steps): 5 s on 16 vCPUs (AMD EPYC).", "r²SCAN single point with band energies (18 atoms, 24 k-points, bands at 59 k-points): 10 s on 16 vCPUs (AMD EPYC).", "r²SCAN single point with band energies (18 atoms, 24 k-points, bands at 12 k-points): 19 s on 4 vCPUs (AMD EPYC).", "r²SCAN+SOC single point with band energies (18 atoms, 16 k-points, bands at 11 k-points): 14 s on 16 vCPUs (AMD EPYC).", "Together these used 13 vCPU-minutes."]}}